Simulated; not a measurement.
{"formula": "Sr3Au4Sn4", "space_group": "Immm", "property": "Bader charges", "method": {"name": "r²SCAN, with Bader's analysis of the density", "program": "our DFT code", "known_error": "In our tests on over 100 crystals, our DFT code's and VASP's mean charges of an element differed by 0.01 e in the median, and by about 0.3 e at most, in perchlorates, where our DFT code's match a calculation with all the electrons."}, "notes": ["Sites are numbered by element in the order of the structure's list, and are given only where an element's atoms differ by 0.05 e or more.", "A Bader charge is not an oxidation state: in a salt it's usually smaller, and in an alloy it also counts how the atoms share the space.", "Our own script averages the atoms' charges, and gives any maximum of the density on a bond between two like atoms of a non-metal or metalloid to those atoms.", "Electrons between the atoms, as in an electride, count as an atom's unless the density has a maximum there.", "The values leave out spin–orbit coupling."], "values": {"mean_charges_e": {"Sr": 1.45, "Au": -1.08, "Sn": -0.01}, "charges_of_unlike_sites_e": {"Au1": -1.02, "Au2": -1.13, "Sn1": 0.22, "Sn2": -0.24}, "mean_basin_volumes_Å3": {"Sr": 20.1, "Au": 30.8, "Sn": 27.9}}, "structure": {"cell": {"a": 4.366, "b": 4.711, "c": 28.678}, "sites": [["Sr", "2a", 0, 0, 0], ["Sr", "4j", 0.5, 0, 0.355], ["Au", "4i", 0, 0, 0.4518], ["Au", "4j", 0.5, 0, 0.1895], ["Sn", "4i", 0, 0, 0.2531], ["Sn", "4j", 0.5, 0, 0.095]], "relaxed_in": "r²SCAN", "starting_structure": "a calculated one from the Alexandria database"}, "ground_state": {"method": "r²SCAN", "program": "our DFT code", "energy_above_hull_meV_per_atom": 46, "magnetic_order": "none"}, "run_times": {"this_property": ["Our DFT code, r²SCAN single point with Bader charges (11 atoms, 288 k-points): 40 s on 4 vCPUs (AMD EPYC)."]}}